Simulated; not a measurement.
{"material": "amorphous Ge₁₆In₁₂Te₇₂", "family": "selector and phase-change alloys", "design": {"base": "Te", "second": "In", "second_percent": 12, "third": "Ge", "third_percent": 16, "fourth": null, "fourth_percent": 0}, "nominal_atomic_percent": {"Ge": 16.0, "In": 12.0, "Te": 72.0}, "method": "One cell of this glass, which learned potentials quenched from the melt and DFT then relaxed. One cell's values scatter about the glass's. The melts were cooled under a load, which was chosen to bring six trial glasses near their measured densities. So fast a quench leaves more disorder than a real glass has, and the composition may really crystallise or unmix. VASP then calculated the cells in r²SCAN+rVV10 at one k-point, without spin. A cell counts as relaxed if no force is over 0.15 eV/Å. A learned potential proposes how the ions follow a strain or a field, and directions in which it slides are pinned. That can leave one cell's modulus a fifth too high. The moduli are Voigt's averages, an upper bound. Neighbours are counted within 0.4 Å of the sum of their covalent radii but not across four-membered rings, and their means are over the atoms. The mean bond length averages each kind of bond's median. The formation energy is from the elements' crystals and molecules, whose runs had their own cutoff and k-meshes, with no correction. The electrons' responses are plain r²SCAN's. The spectrum is of independent electrons on a finer mesh, with the empty bands raised by HSE06's shift. Tauc's line is fitted where α is 100,000 to 400,000 per cm. The index is at 1550 nm, from that spectrum alone. The index leaves out the defects' absorption, below the Tauc gap or under 0.25 eV in r²SCAN. A nearly gapless cell's index can be a fifth from the others'.", "check_against_measurements": {"summary": "Against measurements on chalcogenide films and glasses, this method's mean error, and its root-mean-square error in a change, were: density 3% low and 4% (32 cases, and 1 with no value); Young's modulus 14% low and 20% (32 cases); index 7% high and 11% (18 cases); dielectric constant κ 4% high and 24% (8 cases, and 2 with no value); Tauc gap 22% low and 29% (27 cases). Over amorphous materials of all sorts, they were 1% high and 2% for 50 bond lengths, and 1% high and 13% for 53 coordination numbers. Between like materials the Tauc gap did no better than predicting no change. There were too few cases to judge dielectric constant κ. No formation energy or thermal conductivity was compared.", "properties": {"density": {"bar": "met", "least_change_taken_as_resolved": "10%"}, "Young's modulus": {"bar": "missed, with an error in a change of 20%, against a bar of 13% and 44% for predicting no change", "least_change_taken_as_resolved": "22%"}, "refractive index": {"bar": "missed, with an error in a change of 11%, against a bar of 3.5% and 22% for predicting no change", "least_change_taken_as_resolved": "13%"}, "mean bond length": {"bar": "missed, with an error in a change of 2.7% among films, against a bar of 2% and 22% for predicting no change", "least_change_taken_as_resolved": "4%"}, "mean coordination number": {"bar": "missed, with an error in a change of 13% (15% among films), against a bar of 10% and 69% for predicting no change", "least_change_taken_as_resolved": "17%"}}, "failed": {"Tauc gap, between like materials": "an error in a change of 29%, against a bar of 9% and 24% for predicting no change"}}, "atoms_in_the_cell": {"Ge": 16, "In": 12, "Te": 72}, "density_g_per_cm3": 5.61, "youngs_modulus_gpa": 20.53, "mean_coordination": 2.86, "mean_bond_length_angstrom": 2.783, "formation_energy_ev_per_atom": -0.037, "bulk_modulus_gpa": 15.892, "shear_modulus_gpa": 7.99, "failures": [], "structure_from_the_learned_potential": {"cubic_cell_side_angstrom": 15.014, "positions_angstrom": {"Ge": [[9.133, 5.26, 9.526], [0.45, 2.646, 5.211], [10.106, 14.791, 14.743], [9.225, 13.831, 4.72], [2.826, 5.084, 13.217], [11.253, 3.627, 0.937], [11.251, 13.847, 12.758], [6.183, 6.528, 2.615], [12.216, 4.122, 11.43], [14.022, 4.499, 6.311], [3.19, 14.328, 11.133], [14.324, 6.277, 9.965], [11.513, 11.925, 1.917], [3.945, 11.284, 9.665], [8.681, 8.195, 6.95], [2.181, 10.941, 13.583]], "In": [[0.279, 12.335, 10.03], [9.863, 2.09, 7.363], [12.709, 0.846, 3.806], [3.131, 14.982, 3.94], [5.172, 5.893, 6.351], [5.811, 11.88, 6.003], [6.822, 0.945, 1.704], [8.243, 8.011, 14.966], [2.154, 4.537, 8.615], [7.105, 14.313, 8.226], [4.29, 8.658, 0.332], [10.264, 5.849, 3.621]], "Te": [[12.932, 8.236, 4.587], [0.21, 9.305, 1.504], [7.928, 11.698, 12.365], [4.365, 9.895, 12.721], [12.17, 1.135, 0.784], [8.7, 8.585, 9.528], [9.221, 12.779, 1.053], [9.361, 9.343, 12.793], [5.403, 13.64, 2.7], [6.432, 4.568, 8.531], [2.489, 1.824, 10.99], [3.102, 1.357, 14.857], [6.014, 6.22, 14.985], [11.786, 13.059, 4.281], [1.552, 13.108, 5.419], [10.954, 7.031, 14.564], [6.501, 10.336, 1.237], [1.348, 13.329, 12.776], [14.613, 0.288, 5.992], [2.642, 13.491, 8.712], [2.376, 6.114, 6.326], [2.36, 11.112, 1.197], [10.378, 4.472, 13.569], [5.641, 14.664, 5.81], [3.94, 7.798, 3.262], [12.399, 9.528, 8.349], [9.977, 5.988, 6.412], [8.018, 1.132, 14.159], [0.596, 3.656, 13.639], [13.096, 0.517, 12.023], [6.536, 1.057, 10.253], [9.841, 14.215, 7.322], [8.352, 8.053, 2.85], [9.819, 12.909, 10.782], [13.929, 7.491, 7.151], [4.675, 2.775, 1.707], [14.635, 10.391, 4.548], [13.579, 12.785, 0.543], [10.133, 10.312, 6.348], [2.759, 6.202, 10.787], [13.815, 11.606, 7.196], [11.42, 9.349, 1.924], [8.936, 1.239, 3.562], [9.9, 2.695, 10.067], [6.499, 11.564, 8.693], [14.367, 3.702, 8.889], [6.289, 8.455, 6.046], [7.623, 5.554, 11.833], [0.211, 9.301, 13.093], [14.96, 2.687, 2.552], [6.311, 4.44, 4.138], [12.804, 5.307, 2.291], [2.301, 5.714, 2.48], [3.22, 2.028, 7.984], [2.849, 9.641, 7.868], [14.084, 5.752, 12.716], [11.632, 6.569, 10.483], [12.43, 11.625, 13.353], [5.592, 14.233, 12.057], [5.102, 12.496, 0.096], [8.912, 3.906, 2.069], [6.277, 7.459, 10.319], [3.355, 10.717, 5.3], [8.162, 11.398, 4.459], [11.711, 3.113, 5.446], [13.224, 14.195, 9.609], [3.075, 2.577, 5.109], [4.453, 2.94, 12.632], [7.134, 2.55, 6.77], [0.782, 9.581, 10.332], [1.657, 7.133, 0.147], [1.206, 0.183, 1.825]]}}, "structure_relaxed_by_dft": {"cubic_cell_side_angstrom": 15.141, "positions_angstrom": {"Ge": [[9.228, 5.301, 9.525], [0.446, 2.623, 5.278], [10.186, 14.882, 14.855], [9.328, 13.947, 4.8], [2.816, 5.094, 13.346], [11.356, 3.576, 1.008], [11.348, 13.949, 12.871], [6.297, 6.728, 2.598], [12.322, 4.054, 11.647], [14.182, 4.546, 6.349], [3.068, 14.524, 11.182], [14.286, 6.317, 10.02], [11.576, 11.985, 1.994], [4.0, 11.549, 9.839], [8.781, 8.25, 6.984], [2.173, 11.056, 13.614]], "In": [[0.18, 12.436, 10.034], [9.978, 2.111, 7.347], [12.793, 0.881, 3.812], [3.145, 15.085, 4.024], [5.255, 5.969, 6.357], [5.924, 11.927, 6.175], [6.866, 0.897, 1.766], [8.359, 8.008, 14.978], [2.156, 4.635, 8.717], [7.106, 14.734, 8.26], [4.327, 8.775, 0.222], [10.344, 5.932, 3.611]], "Te": [[13.004, 8.237, 4.756], [0.286, 9.38, 1.562], [7.982, 11.837, 12.463], [4.373, 10.02, 12.711], [12.287, 1.097, 0.792], [8.753, 8.751, 9.554], [9.308, 12.887, 1.085], [9.479, 9.532, 12.946], [5.42, 13.713, 2.7], [6.466, 4.57, 8.51], [2.456, 1.954, 11.086], [3.186, 1.402, 14.998], [6.046, 6.32, 15.101], [11.896, 13.218, 4.342], [1.604, 13.08, 5.377], [11.071, 7.032, 14.692], [6.549, 10.414, 1.165], [1.247, 13.425, 12.802], [14.752, 0.188, 5.878], [2.557, 13.633, 8.759], [2.42, 6.185, 6.397], [2.417, 11.174, 1.12], [10.504, 4.455, 13.791], [5.635, 14.695, 5.808], [3.981, 7.879, 3.238], [12.431, 9.554, 8.464], [10.04, 5.985, 6.418], [8.069, 1.073, 14.335], [0.635, 3.632, 13.865], [13.186, 0.533, 12.139], [6.726, 1.09, 10.569], [9.872, 14.344, 7.399], [8.576, 8.196, 2.765], [9.918, 13.016, 10.89], [14.102, 7.555, 7.283], [4.782, 2.797, 1.733], [14.689, 10.398, 4.581], [13.645, 12.848, 0.623], [10.226, 10.394, 6.374], [2.765, 6.264, 10.956], [13.771, 11.645, 7.292], [11.534, 9.409, 1.971], [8.993, 1.227, 3.623], [9.92, 2.726, 10.053], [6.539, 11.911, 8.895], [14.49, 3.762, 8.941], [6.41, 8.549, 5.957], [7.756, 5.559, 11.83], [0.224, 9.365, 13.181], [15.069, 2.698, 2.615], [6.351, 4.565, 4.045], [12.935, 5.247, 2.343], [2.457, 5.742, 2.39], [3.175, 2.057, 8.167], [2.921, 9.784, 8.087], [14.214, 5.698, 12.802], [11.648, 6.505, 10.701], [12.529, 11.74, 13.505], [5.486, 14.31, 12.088], [5.191, 12.601, 0.083], [9.003, 3.875, 2.131], [6.408, 7.551, 10.447], [3.452, 10.739, 5.47], [8.253, 11.504, 4.53], [11.868, 3.132, 5.475], [13.34, 14.453, 9.685], [3.053, 2.562, 5.227], [4.499, 2.998, 12.711], [7.225, 2.557, 6.75], [0.767, 9.676, 10.435], [1.731, 7.154, 0.082], [1.286, 0.235, 1.829]]}}, "run_times": ["melt and quench on a learned NEP in LAMMPS, and an anneal on PET-MAD-S 1.6, 6 runs (100 atoms): 867 to 1,264 s each on 4 vCPUs (AMD EPYC).", "r²SCAN+rVV10 relaxation in VASP, 6 runs (100 atoms): 608 to 2,380 s each on 16 vCPUs (AMD EPYC, Intel Xeon).", "r²SCAN response to a field in VASP, with no result, 3 runs: 8,285 to 10,325 s each on 16 vCPUs (AMD EPYC).", "r²SCAN+rVV10 elastic constants in VASP, 6 runs (100 atoms): 800 to 1,812 s each on 16 vCPUs (AMD EPYC, Intel Xeon).", "HSE06 levels in VASP, 4 runs (100 atoms): 182 to 348 s each on 16 vCPUs (AMD EPYC).", "r²SCAN optical spectrum in VASP, 4 runs (100 atoms): 598 to 1,508 s each on 16 vCPUs (AMD EPYC).", "r²SCAN response to a field in VASP (100 atoms): 2,819 s on 16 vCPUs (AMD EPYC).", "r²SCAN+rVV10 force constants in VASP (100 atoms): 935 s on 16 vCPUs (Intel Xeon)."]}